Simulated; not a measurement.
{"formula": "Sc8IrAg2", "space_group": "C2/m", "property": "plasma frequency and Fermi velocity", "method": {"name": "r²SCAN", "program": "The DFT code and BoltzTraP2 26.3.1", "known_error": "In our tests on 28 metals, its plasma frequencies missed the measured ones by 13% in the median and were mostly too high, most of all in the magnets Fe and FeSn, at 1.7 and 2.6 times the measured."}, "notes": ["BoltzTraP2 interpolated the bands from 684 irreducible k-points. The sums over the Fermi surface are at 300 K, without spin–orbit coupling. The plasma frequency is Drude's, unscreened. All electrons are taken to have one mean free path λ, which isn't calculated. Correlations that make electrons heavier are left out.", "These are the figures of the magnetic order that is given, and can change much with that order."], "caution": "The crystal's structure or ground state is in some doubt; see the notes after the results.", "values": {"plasma_frequency_eV": 1.45, "rms_fermi_velocity_1e5_m_per_s": 2.01, "resistivity_times_mean_free_path_1e-16_ohm_m2": 49.9, "lowest_plasma_frequency_eV": 1.34, "highest_plasma_frequency_eV": 1.55, "resistivity_times_mean_free_path_along_best_axis_1e-16_ohm_m2": 41.5, "resistivity_times_mean_free_path_along_worst_axis_1e-16_ohm_m2": 62.9, "spin_polarisation_of_current_percent": 44}, "structure": {"cell": {"a": 16.027, "b": 4.864, "c": 6.421, "beta": 109.22}, "sites": [["Sc", "4i", 0.093, 0, 0.4358], ["Sc", "4i", 0.1616, 0, 0.9633], ["Sc", "4i", 0.305, 0, 0.7068], ["Sc", "4i", 0.4745, 0, 0.2113], ["Ir", "2a", 0, 0, 0], ["Ag", "4i", 0.3179, 0, 0.2978]], "relaxed_in": "r²SCAN", "starting_structure": "a calculated one from the Alexandria database"}, "ground_state": {"method": "r²SCAN", "program": "dft", "energy_above_hull_meV_per_atom": 12, "magnetic_order": "ferromagnetic", "kind_of_order_is_decided_in_this_method": false}, "notes_on_the_results": {"notes": ["The plasma frequency is 1.55 eV along b, 1.46 at 4° from a and 1.34 at 4° from the normal to the ab plane, with a root mean square of 1.45.", "The resistivity times λ is 41.5 × 10⁻¹⁶ Ω m² along b, 49.6 at 7° from a and 62.9 at 7° from the normal to the ab plane, with a harmonic mean of 49.9.", "The mean plasma frequency is 1.23 eV for the majority spin and 0.77 eV for the minority spin, which add in squares. In these sums the two spins have 0.32 and 0.11 states per eV and atom, with root-mean-square velocities of 1.97 and 2.12 × 10⁵ m/s. With one relaxation time, the current's spin polarisation is 44%, in favour of the majority spin.", "The remaining notes are on the crystal's structure and ground state.", "The magnetic order is undecided, since the lowest states are too close to rank with confidence. DFT often gives a metal weak moments that the real one lacks, so this one's may not be real."]}, "run_times": {"this_property": ["r²SCAN single point with band energies, 6 runs (11 atoms, 432 k-points, spin-polarised): from 37 s (bands at 94 k-points) to 52 s (bands at 320 k-points) on 16 vCPUs (AMD EPYC), summing to 4.5 min.", "BoltzTraP2, band interpolation and Boltzmann transport, 3 runs (11 atoms, 16 bands): from 6 s (94 irreducible k-points) to 10 s (684 irreducible k-points) on 4 vCPUs (AMD EPYC), summing to 23 s.", "Together these used 74 vCPU-minutes."]}}